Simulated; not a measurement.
{"formula": "In2H2Te2SO11", "space_group": "C2/c", "property": "relaxed structure and formation energy", "method": {"name": "r²SCAN+rVV10", "program": "dft", "known_error": "On layered crystals in our tests, it missed measured formation enthalpies by 0.08 eV per atom and volumes by 1.9% on average. Its competing phases and elements may have used any of our builds. Put on one zero, their energies agreed within 0.13 meV per atom in nine of ten, but about one magnetic run in fifty ended in another state."}, "notes": ["The values with spin–orbit coupling rest on a further run, with no atom moved. All the others leave it out.", "The hull is built from a list of measured and predicted phases of these elements, in the same method. Most of those were relaxed by a learned potential and then loosely by DFT, which in a few left the potential's cell as it was.", "A label such as In1 counts that element's sites, in the structure's order.", "Our list of phases has no other structure of this formula, so none was compared.", "The gap in r²SCAN+rVV10 is typically 20 to 30% too narrow, by our tests."], "structure": {"cell": {"a": 17.527, "b": 6.757, "c": 16.488, "beta": 108}, "sites": [["In", "8f", 0.1736, 0.2266, 0.0423], ["In", "8f", 0.2161, 0.0679, 0.272], ["H", "8f", 0.0155, 0.4191, 0.1457], ["H", "8f", 0.0872, 0.0668, 0.1337], ["Te", "8f", 0.0853, 0.3766, 0.5659], ["Te", "8f", 0.1364, 0.416, 0.8185], ["S", "8f", 0.0797, 0.0758, 0.3878], ["O", "8f", 0.008, 0.0349, 0.8865], ["O", "8f", 0.0581, 0.4772, 0.6628], ["O", "8f", 0.0598, 0.387, 0.0012], ["O", "8f", 0.0647, 0.2928, 0.3837], ["O", "8f", 0.1076, 0.0132, 0.3156], ["O", "8f", 0.1449, 0.0431, 0.4699], ["O", "8f", 0.1443, 0.0911, 0.1436], ["O", "8f", 0.1929, 0.483, 0.6068], ["O", "8f", 0.1941, 0.2527, 0.7637], ["O", "8f", 0.1998, 0.3767, 0.303], ["O", "8f", 0.2031, 0.3458, 0.9309]], "relaxed_in": "r²SCAN+rVV10", "before_relaxation": {"source": "a measured one from the Crystallography Open Database", "space_group": "C2/c", "cell": {"a": 17.636, "b": 6.758, "c": 16.455, "beta": 107.39}, "sites": [["In", "8f", 0.1732, 0.2257, 0.0426], ["In", "8f", 0.2159, 0.0673, 0.2721], ["H", "8f", 0.0174, 0.4446, 0.1455], ["H", "8f", 0.0971, 0.0584, 0.1297], ["Te", "8f", 0.0871, 0.3811, 0.5688], ["Te", "8f", 0.1393, 0.417, 0.821], ["S", "8f", 0.0784, 0.0734, 0.3872], ["O", "8f", 0.0063, 0.037, 0.8814], ["O", "8f", 0.0575, 0.4802, 0.6634], ["O", "8f", 0.0623, 0.3897, 0.0024], ["O", "8f", 0.0645, 0.2869, 0.3815], ["O", "8f", 0.112, 0.0081, 0.3202], ["O", "8f", 0.1378, 0.0386, 0.4715], ["O", "8f", 0.1457, 0.0927, 0.1452], ["O", "8f", 0.1931, 0.4855, 0.6086], ["O", "8f", 0.1949, 0.2552, 0.7644], ["O", "8f", 0.2009, 0.376, 0.3039], ["O", "8f", 0.2051, 0.3469, 0.932]]}}, "values": {"formation_energy_eV_per_atom": -1.454, "energy_above_hull_meV_per_atom": 0, "cohesive_energy_eV_per_atom": 4.2, "band_gap_eV": 4.19, "gap_is_direct": false, "least_direct_gap_eV": 4.25, "density_g_per_cm3": 4.97, "volume_Å3_per_atom": 12.9, "magnetic_order": "none", "formation_energy_with_spin_orbit_eV_per_atom": -1.447, "band_gap_with_spin_orbit_eV": 4.15, "least_direct_gap_with_spin_orbit_eV": 4.22, "dimensions_of_bonding": 3, "is_polar": false, "nearest_neighbours_Å": {"H–O": 0.98, "S–O": 1.46, "Te–O": 1.85, "In–O": 2.1}, "neighbours": {"In1": "6 O at 2.10 to 2.21 Å [InO₆ octahedron, angles 72 to 102°]", "In2": "7 O (6 at 2.11 to 2.26 and 1 at 2.55 Å)", "H1 and H2": "1 O at 0.98 to 1.00 Å, facing 1 O at 1.59 to 1.74 Å (O–H···O 166 to 168°)", "Te1": "4 O (3 at 1.90 to 1.94 and 1 at 2.44 Å) [TeO₃ trigonal pyramid]", "Te2": "3 O (1 at 1.85, 1 at 1.90 and 1 at 1.92 Å) [TeO₃ trigonal pyramid]", "S": "4 O (1 at 1.46, 1 at 1.48 and 2 at 1.49 Å)", "O1 and O4": "1 S at 1.46 to 1.49 Å", "O2": "1 H at 1.00 Å and 1 Te at 1.93 Å", "O3": "2 Te at 1.90 and 2.44 Å and 1 In at 2.19 Å", "O5 and O6": "1 S at 1.48 to 1.49 Å and 1 In at 2.15 to 2.26 Å (S–O–In 128 to 137°)", "O7": "1 H at 0.98 Å and 2 In at 2.10 and 2.11 Å (In–O–In 128°)", "O8, O9 and O11": "1 Te at 1.90 to 1.94 Å and 2 In at 2.12 to 2.21 Å", "O10": "1 Te at 1.85 Å and 2 In at 2.19 and 2.55 Å"}, "shortest_distances_of_other_pairs_Å": {"In–In": 3.39}, "lowest_mixture_of_other_formulas": [{"formula": "In2(TeO3)3", "space_group": "Pnma", "share_of_atoms": 0.444, "formation_energy_eV_per_atom": -1.445, "structure_is_from": "the Materials Project"}, {"formula": "In(SO4)(OH)", "space_group": "C2/c", "share_of_atoms": 0.254, "formation_energy_eV_per_atom": -1.594, "structure_is_by_analogy": true}, {"formula": "In2(SO4)3·5H2O", "space_group": "P-1", "share_of_atoms": 0.254, "formation_energy_eV_per_atom": -1.392, "structure_is_from": "the Materials Project"}, {"formula": "TeO2", "space_group": "P4_32_12", "share_of_atoms": 0.048, "formation_energy_eV_per_atom": -1.121, "structure_is_from": "the Materials Project"}], "energy_above_that_mixture_meV_per_atom": 0}, "measured": ["Measured at an unlisted temperature: a = 17.636 Å, b = 6.758 Å, c = 16.455 Å and β = 107.39° (Li et al., Chemical Communications, 2021; COD 7128503). The relaxed volume is 0.8% smaller. In the measured cell, the relaxed fractional coordinates put every atom but H within 0.14 Å of its measured place, and every H within 0.22 Å. A measured place of H is often rough, above all where it was found with X-rays, which hardly see H and put it too near the atom that it is bonded to.", "Measured: volume 13.00 Å³/atom (293 K, diffraction)."], "notes_on_the_results": {"notes": ["DFT reaches this structure both by itself and after a learned potential has taken the relaxation's first steps. No distortion of lower symmetry was looked for, except any that an order of spins or orbitals brings, so the crystal may be unstable against one.", "Through its 6 O, In1 shares edges with 1 In and 1 Te, and corners with 2 In (In–O–In 123 to 128°), 3 Te and 1 S. Through its 7 O, In2 shares edges with 2 In and 1 Te, and corners with 2 In, 3 Te and 1 S. Through its 4 O, Te1 shares edges with 1 In and 1 Te, and corners with 2 In. Through its 3 O, Te2 shares an edge with 1 In, and corners with 4 In. Through its 4 O, S shares corners with 2 In.", "The strongest bonds, judged by their lengths, form a three-dimensional network, which would be layers without the Te–O bonds of 2.44 Å or more.", "The formation energy is relative to fcc In, H₂ molecules, trigonal Te, orthorhombic S₈ and O₂ molecules.", "The relaxed crystal is itself among the listed phases, and the Materials Project or the COD lists a sample in its space group.", "No moments survive from a start with parallel spins.", "The band gap is indirect, from Γ to the zone-boundary point k = (1, 0, 0). The least direct gap lies at the zone-boundary point k = (1, 0, 0). Here k is in the reciprocal axes of the conventional cell."]}, "run_times": {"relaxation_and_ground_state": ["The learned potential PET-MAD, first guess at the structure, which DFT may not use (72 atoms): 29 s on 4 vCPUs (AMD EPYC).", "r²SCAN+rVV10 single point, 4 runs (72 atoms): from 9 s (9 k-points) to 42 s (48 k-points) on 16 vCPUs, summing to 85 s.", "r²SCAN+rVV10 relaxation, 2 runs (72 atoms, 10 steps): 22 s (9 k-points) and 39 s (15 k-points) on 16 vCPUs.", "r²SCAN+rVV10 single point with band energies, 3 runs (72 atoms, 15 k-points): from 31 s (bands at 20 k-points) to 52 s (bands at 38 k-points) on 16 vCPUs (Intel Xeon), summing to 2.0 min.", "r²SCAN+rVV10+SOC single point with band energies (72 atoms, 9 k-points, bands at 10 k-points): 77 s on 16 vCPUs (Intel Xeon).", "Together these used 94 vCPU-minutes."]}}